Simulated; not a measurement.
{"formula": "PbSn(PO4)2", "space_group": "P2_1/c", "property": "band gap", "method": {"name": "HSE06, without phonons or spin–orbit coupling, but for the values that name the coupling", "program": "dft", "known_error": "In our tests on 56 compounds of Tl, Pb or Bi, HSE06 without spin–orbit coupling missed the measured gap by 0.5 eV on average, and was usually too wide."}, "notes": ["HSE06's band edges were sought on its k-mesh, at points where the ground state's bands lie at or near their edges, and where its own levels pointed to a narrower gap. So a place that symmetry doesn't fix is usually taken from those bands, and is only rough.", "The change that spin–orbit coupling makes to the gap is from HSE06 made self-consistent with it.", "HSE06's band edges weren't searched for again with the coupling, so its gap with that may really be narrower.", "In our tests on 16 gaps under 4 eV, HSE06 with the coupling was 0.2 eV narrower than measured on average, and it can be 1 eV narrower in an ionic crystal.", "Coordinates of k are in the reciprocal axes of the conventional cell."], "caution": "The crystal's structure or ground state is in some doubt; see the notes after the results.", "structure": {"cell": {"a": 4.856, "b": 14.801, "c": 9.897, "beta": 116.52}, "sites": [["Pb", "4e", 0.1218, 0.0988, 0.4081], ["Sn", "4e", 0.1857, 0.1418, 0.9506], ["P", "4e", 0.1744, 0.7367, 0.8894], ["P", "4e", 0.4485, 0.5239, 0.7038], ["O", "4e", 0.021, 0.6787, 0.4173], ["O", "4e", 0.0681, 0.7336, 0.716], ["O", "4e", 0.1044, 0.5388, 0.662], ["O", "4e", 0.1081, 0.6502, 0.949], ["O", "4e", 0.3695, 0.0046, 0.627], ["O", "4e", 0.4316, 0.1091, 0.8387], ["O", "4e", 0.4698, 0.2486, 0.5365], ["O", "4e", 0.4798, 0.0617, 0.1227]], "relaxed_in": "r²SCAN", "starting_structure": "a calculated one from the Materials Project"}, "values": {"band_gap_eV": 5.7, "gap_type": "indirect", "valence_top_at": "near k = (0.28, 0.08, −0.57)", "conduction_bottom_at": "near k = (0.04, 0, 0.36)", "least_direct_gap_eV": 5.74, "least_direct_gap_at": "near k = (0.02, 0, 0.41)", "band_gap_with_spin_orbit_eV": 5.44, "gap_type_with_spin_orbit": "indirect, but nearly direct", "least_direct_gap_with_spin_orbit_eV": 5.46}, "ground_state": {"method": "r²SCAN", "program": "dft", "energy_above_hull_meV_per_atom": 0, "band_gap_eV": 4.72, "band_gap_with_spin_orbit_eV": 4.48, "magnetic_order": "none"}, "notes_on_the_results": {"notes": ["The remaining notes are on the crystal's structure and ground state.", "The ground state's band edges weren't searched for again with spin–orbit coupling, so its gap with that may be too wide."]}, "run_times": {"this_property": ["HSE06 single point with band energies, 2 runs (48 atoms): 40 s (8 k-points, bands at 7 k-points) and 48 s (6 k-points, bands at 4 k-points) on 16 vCPUs (AMD EPYC).", "HSE06+SOC single point with band energies (48 atoms, 6 k-points, bands at 4 k-points): 3.2 min on 32 vCPUs (Intel Xeon).", "Together these used 2.1 vCPU-hours."]}}